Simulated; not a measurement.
{"formula": "La2Rh3PdSn4", "space_group": "P-4m2", "property": "orbital make-up of the electronic states", "method": {"name": "r²SCAN, with Löwdin's projections of the states", "program": "our DFT code", "known_error": "In our tests on 61 crystals, our DFT code and VASP agreed within 0.05 eV on a centre and 1 point on a share nine times in ten, but another choice of orbitals often changes a share by 10 to 60% of itself, and typically moves a centre by 0.1 eV, or by 0.3 for an early metal's d and 0.7 for a metal's p."}, "notes": ["Our DFT code projects the states on free atoms' orbitals, made orthogonal by Löwdin's method, and our own script averages over energy, so counts and shares are approximate.", "A shell's centre is the mean energy of the middle 80% of its filled states, over all its element's atoms, and its marks are the means around their 10% and 90% points. Its count includes its share of the bonds, so a formally empty shell has one too.", "Energies are from the Fermi level, and states are counted down to −12 eV, or −17 for La 5d, Sn 5s and Sn 5p. A shell may have gaps between its marks, so its centre is a mean and needn't be a level. Weight in a distant band can pull a mark far out, and the centre too.", "Densities of states are of both spins, and are converged to about 5%, except beside narrow peaks and in dips. Those at the Fermi level are averaged over about 0.1 eV, so beside a steep edge they take in its tail.", "The rest of the states lies in shells that aren't named, such as most elements' outer s, or in no orbital, as between the atoms. Most metals' empty p shells aren't projected on, so their neighbours' counts and shares take in part of that weight.", "The d shell of La is wide enough to take in part of the neighbours' states, so its weight in the filled states and at the Fermi level can be too high.", "The f shell of La is empty in the free atom, so its count is mixed in from other states, and its weight in the filled states and at the Fermi level depends much on the projection.", "These states are calculated without spin–orbit coupling, which would split Sn 5p."], "structure": {"cell": {"a": 4.59, "c": 10.497}, "sites": [["La", "2g", 0, 0.5, 0.2484], ["Rh", "1a", 0, 0, 0], ["Rh", "2g", 0, 0.5, 0.6279], ["Pd", "1b", 0.5, 0.5, 0], ["Sn", "1c", 0.5, 0.5, 0.5], ["Sn", "1d", 0, 0, 0.5], ["Sn", "2g", 0, 0.5, 0.8732]], "relaxed_in": "r²SCAN", "starting_structure": "a calculated one from the Alexandria database"}, "values": {"filled_shells": {"La 5d": {"electrons_per_atom": 2.0, "centre_eV": -2.26, "lower_mark_eV": -6.7, "upper_mark_eV": -0.2}, "La 4f": {"electrons_per_atom": 0.2, "centre_eV": -1.65, "lower_mark_eV": -4.4, "upper_mark_eV": -0.2}, "Rh 4d": {"electrons_per_atom": 8.5, "centre_eV": -2.32, "lower_mark_eV": -3.9, "upper_mark_eV": -1.0}, "Pd 4d": {"electrons_per_atom": 9.3, "centre_eV": -3.37, "lower_mark_eV": -4.4, "upper_mark_eV": -2.0}, "Sn 5s": {"electrons_per_atom": 1.3, "centre_eV": -7.82, "lower_mark_eV": -9.2, "upper_mark_eV": -3.7}, "Sn 5p": {"electrons_per_atom": 2.6, "centre_eV": -2.95, "lower_mark_eV": -5.2, "upper_mark_eV": -0.5}}, "states_at_the_fermi_level_per_eV_per_atom": 0.66, "mean_states_per_eV_per_atom_in_ranges_from_the_fermi_level": {"−1.5 to 0 eV": 0.65, "−0.3 to 0 eV": 0.77, "0 to 0.3 eV": 0.62, "0 to 1.5 eV": 0.49}, "shares_at_the_fermi_level_percent": {"Rh 4d": 30, "Sn 5p": 29, "La 5d": 24, "Pd 4d": 5, "Sn 5s": 3, "La 4f": 3, "the rest": 6}, "states_at_the_fermi_level_per_eV_per_atom_of_its_element": {"La 5d": 0.8, "La 4f": 0.09, "Rh 4d": 0.67, "Pd 4d": 0.35, "Sn 5s": 0.047, "Sn 5p": 0.48}}, "ground_state": {"method": "r²SCAN", "program": "our DFT code", "energy_above_hull_meV_per_atom": 14, "magnetic_order": "none"}, "notes_on_the_results": {"notes": ["Within 1.5 eV of the Fermi level the density of states, per eV and atom and averaged over about 0.1 eV, is highest (0.82) at −0.25 eV. Within 1.5 eV of the Fermi level it is lowest (0.37) at +0.95 eV."]}, "run_times": {"this_property": ["Our DFT code, r²SCAN single point with density of states (10 atoms, 256 k-points, 1,372-point k-mesh for the density of states): 35 s on 16 vCPUs (AMD EPYC)."]}}